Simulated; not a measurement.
{"formula": "Sm4GaSbS9", "space_group": "Aea2", "property": "relaxed structure and ground state", "method": {"name": "revPBE+D3", "program": "our DFT code", "in_general": "The crystal is relaxed with density functional theory in our DFT code, a plane-wave PAW code, using revPBE+D3, with spin. That is revPBE, a GGA functional, with the D3(BJ) correction for dispersion forces. DFT starts from a learned potential's guess (PET-MAD or PET-OMat) where that lies near the starting structure, and from the starting structure too where the guess goes far. A few collinear magnetic orders are tried wherever a moment survives, and the relaxation keeps the starting symmetry unless such an order lowers it. All this is at 0 K, for perfectly ordered crystals, without zero-point energy, spin–orbit coupling or a Hubbard U.", "caveats": ["Sm's empty 4f level may really lie below the conduction band, and narrow the gap.", "Holding 4f in the core can leave false steps in formation energy against La and Lu, which keep it in the valence. We haven't measured them in revPBE+D3. A frozen 4f shell overstates the lanthanides' contraction. In our r²SCAN tests against measured cells, insulators' volumes were typically 2% too large with Pr or Nd and 1 to 2% too small with Dy to Tm, against 0.5% too large with Y, La or Lu.", "Our PAW files hold the 4f electrons of Sm in the core, as those of a trivalent ion, so its 4f moments and levels are left out unless a method treats that shell by name."]}, "notes": ["Sm is calculated as trivalent, with its 4f electrons held in the core, so their moment and levels are left out. Its PAW file is pslibrary's, regenerated by Quantum ESPRESSO 7.5's atomic code with an added f projector that was set by agreement with VASP."], "structure": {"cell": {"a": 13.554, "b": 13.855, "c": 13.977}, "sites": [["Sm", "8b", 0.1036, 0.1723, 0], ["Sm", "8b", 0.102, 0.1102, 0.4445], ["Sm", "8b", 0.1793, 0.1667, 0.7163], ["Sm", "8b", 0.1819, 0.3907, 0.4892], ["Ga", "8b", 0.0925, 0.3962, 0.2261], ["Sb", "8b", 0.1135, 0.4204, 0.7539], ["S", "4a", 0, 0, 0.0076], ["S", "4a", 0, 0, 0.6321], ["S", "8b", 0.0041, 0.1968, 0.8226], ["S", "8b", 0.064, 0.2514, 0.5762], ["S", "8b", 0.0797, 0.0959, 0.2433], ["S", "8b", 0.1014, 0.408, 0.9306], ["S", "8b", 0.1919, 0.3033, 0.1309], ["S", "8b", 0.1988, 0.4903, 0.3142], ["S", "8b", 0.2437, 0.2354, 0.3815], ["S", "8b", 0.2507, 0.0554, 0.07]], "relaxed_in": "revPBE+D3", "starting_structure": "a measured one from the Crystallography Open Database", "before_relaxation": {"space_group": "Aea2", "cell": {"a": 13.64, "b": 13.983, "c": 14.166}, "sites": [["Sm", "8b", 0.101, 0.1722, 0], ["Sm", "8b", 0.1038, 0.1119, 0.4441], ["Sm", "8b", 0.1811, 0.1655, 0.7157], ["Sm", "8b", 0.1855, 0.391, 0.4881], ["Ga", "8b", 0.0925, 0.395, 0.2263], ["Sb", "8b", 0.1131, 0.421, 0.7585], ["S", "4a", 0, 0, 0.0058], ["S", "4a", 0, 0, 0.6374], ["S", "8b", 0.0054, 0.195, 0.8206], ["S", "8b", 0.068, 0.2527, 0.5737], ["S", "8b", 0.0819, 0.0933, 0.2454], ["S", "8b", 0.0998, 0.4109, 0.9306], ["S", "8b", 0.1901, 0.3033, 0.1315], ["S", "8b", 0.1982, 0.4878, 0.3125], ["S", "8b", 0.2464, 0.2344, 0.3826], ["S", "8b", 0.2498, 0.0571, 0.0682]]}}, "values": {"volume_Å3_per_atom": 21.87, "density_g_per_cm3": 5.47, "formation_energy_eV_per_atom": -1.693, "band_gap_eV": 2.17, "least_direct_gap_eV": 2.22, "magnetic_order_without_4f_moments": "none"}, "measured": ["Measured at an unlisted temperature: a = 13.640 Å, b = 13.983 Å and c = 14.166 Å (Chen et al., Journal of the American Chemical Society, 2011; COD 4105840). The relaxed volume is 2.9% smaller. In the measured cell, the relaxed fractional coordinates put every atom within 0.08 Å of its measured place."], "notes_on_the_results": {"notes": ["Relaxed Sm₄GaSbS₉: space group Aea2, 60 atoms in the primitive cell, 21.87 Å³ per atom, 5.47 g/cm³", "Neighbours: Sm1 and Sm3 have 8 S (6 at 2.71 to 2.84 and 2 at 3.41 to 3.58 Å) [more S from 3.84 Å]. Sm2 has 8 S (6 at 2.73 to 2.83 and 2 at 3.33 to 3.48 Å) [1 more S at 3.66 Å]. Sm4 has 8 S (7 at 2.71 to 3.06 and 1 at 3.64 Å). Ga has 4 S at 2.28 to 2.32 Å [GaS₄ tetrahedron, angles 105 to 112°]. Sb has 4 S (2 at 2.48, 1 at 2.63 and 1 at 2.85 Å) [SbS₄, all to one side, with angles of 78 to 159°]. S1 has 4 Sm (2 at 2.77 and 2 at 2.90 Å). S2 has 2 Ga at 2.32 Å (111° apart) and 4 Sm (2 at 3.33 and 2 at 3.55 Å). S3 has 1 Ga at 2.28 Å and 4 Sm (2 at 2.83 to 2.84 and 2 at 3.48 to 3.64 Å). S4, S9 and S10 have 4 Sm at 2.71 to 2.79 Å. S5 has 2 Sb at 2.48 and 2.63 Å and 3 Sm (1 at 2.83, 1 at 3.43 and 1 at 3.58 Å). S6 has 1 Sb at 2.48 Å and 4 Sm at 2.77 to 3.41 Å. S7 has 1 Ga at 2.29 Å and 3 Sm (2 at 2.84 and 1 at 2.88 Å). S8 has 1 Ga at 2.30 Å, 2 Sm at 2.81 and 2.82 Å and 1 Sb at 2.85 Å. The shortest Sm–Sb distance is 3.66 Å, Sb–Sb 3.79 Å, Sm–Ga 3.79 Å, Ga–Ga 3.82 Å and Sm–Sm 3.97 Å.", "Formation energy: −1.693 eV per atom, from rhombohedral Sm (space group R-3m), α-Ga (space group Cmce), rhombohedral Sb (space group R-3m) and orthorhombic S₈ (space group Fddd).", "Holding 4f in the core can leave false steps in formation energy against La and Lu, which keep it in the valence. We haven't measured them in revPBE+D3. A frozen 4f shell overstates the lanthanides' contraction. In our r²SCAN tests against measured cells, insulators' volumes were typically 2% too large with Pr or Nd and 1 to 2% too small with Dy to Tm, against 0.5% too large with Y, La or Lu. Sm's empty 4f level may really lie below the conduction band, and narrow the gap.", "Magnetism: no moments survive from a start with parallel spins. Sm's 4f moment is left out, since its 4f electrons are held in the core.", "Band gap (revPBE+D3): 2.17 eV, indirect, from a point near k = (0.32, 0.02, 0) to a point near k = (0.42, 0, 1). The least direct gap is 2.22 eV, at a point near k = (0.29, 0.02, 0). Here k is in the reciprocal axes of the conventional cell."]}, "run_times": {"this_calculation": ["The learned potential PET-OMat, first guess at the structure, which DFT may not use (60 atoms): 10 s on 4 vCPUs (AMD EPYC).", "Our DFT code, revPBE+D3 single point, 2 runs (60 atoms): 39 s (32 k-points) and 79 s (8 k-points, spin-polarised) on 16 vCPUs.", "Our DFT code, revPBE+D3 relaxation (60 atoms, 8 k-points, 9 steps): 3.1 min on 16 vCPUs (AMD EPYC).", "Our DFT code, revPBE+D3 single point with band energies, 4 runs (60 atoms, 8 k-points): from 3.6 min (bands at 41 k-points) to 9.8 min (bands at 62 k-points) on 16 vCPUs, summing to 22 min.", "s-dftd3, D3 dispersion energies at several volumes (60 atoms): 1 s on 4 vCPUs (AMD EPYC).", "Together these used 7.2 vCPU-hours."]}}